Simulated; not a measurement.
{"formula": "Sr2CuSi2O7", "space_group": "P-42_1m", "property": "electric field gradients and quadrupole couplings", "method": {"name": "r²SCAN", "program": "dft", "known_error": "In our tests on 74 crystals, none a known magnet or with a U, 83 quadrupole couplings lay typically 10% from the measured ones, but small ones can be far off, and in four salts with nearly degenerate d orbitals Fe's Mössbauer splittings were mostly 1.6 to 3 times too large."}, "notes": ["The gradients are for atoms at rest. Vzz is the tensor's principal value of largest size. A coupling is the size of eQVzz/h, for the isotope's tabulated quadrupole moment Q (Stone, IAEA, INDC(NDS)-0833, 2021). A site's number counts its element's sites in the structure's order.", "The gradients are those of the magnetic state, whose order, uneven filling of the orbitals or slight distortion can give a site a gradient or an asymmetry that the structure's symmetry forbids. Where it makes a site's atoms differ, the largest is given. An NQR line leaves out the hyperfine field of that order, which would split it.", "The remaining notes are on the crystal's structure and ground state.", "r²SCAN can choose the wrong magnetic order, or give one to a crystal that really has none."], "caution": "Some of these results are doubtful; see the notes after them.", "structure": {"cell": {"a": 8.126, "c": 5.048}, "sites": [["Sr", "4e", 0.1662, 0.6662, 0.4919], ["Cu", "2a", 0, 0, 0], ["Si", "4e", 0.3637, 0.8637, 0.0363], ["O", "2c", 0, 0.5, 0.8488], ["O", "4e", 0.3651, 0.8651, 0.7194], ["O", "8f", 0.081, 0.1931, 0.8219]], "relaxed_in": "r²SCAN", "starting_structure": "a calculated one from the Materials Project"}, "values": {"sites": {"Sr": {"Vzz_1e21_V_per_m2": -6.99, "asymmetry": 0.02, "isotope": "87Sr", "quadrupole_coupling_size_MHz": 51.5, "highest_NQR_line_MHz": 8.59}, "Cu": {"Vzz_1e21_V_per_m2": -19.4, "asymmetry": 0.0, "Vzz_axis": "along c", "isotope": "63Cu", "quadrupole_coupling_size_MHz": 103, "highest_NQR_line_MHz": 51.7}, "Si": {"Vzz_1e21_V_per_m2": 3.56, "asymmetry": 0.69}, "O1": {"Vzz_1e21_V_per_m2": 6.69, "asymmetry": 0.29, "isotope": "17O", "quadrupole_coupling_size_MHz": 4.14, "highest_NQR_line_MHz": 1.22}, "O2": {"Vzz_1e21_V_per_m2": 3.68, "asymmetry": 0.05, "isotope": "17O", "quadrupole_coupling_size_MHz": 2.28, "highest_NQR_line_MHz": 0.682}, "O3": {"Vzz_1e21_V_per_m2": -4.36, "asymmetry": 0.99, "isotope": "17O", "quadrupole_coupling_size_MHz": 2.7, "highest_NQR_line_MHz": 0.715}}}, "ground_state": {"method": "r²SCAN", "program": "dft", "energy_above_hull_meV_per_atom": 37, "magnetic_order": "antiferromagnetic"}, "notes_on_the_results": {"notes": ["By Löwdin's projections, Cu's d orbitals hold 9.26 electrons, and dxy + dx²−y² − (dxz + dyz)/2 − dz² is −0.66, with z along the axis of Vzz. These counts move charge from anions to cations, so they compare only between sites with like neighbours, and to about 0.03 electron. A positive imbalance makes Vzz more positive, but uneven p orbitals, which aren't counted, often outweigh it.", "Where the asymmetry is near 1, Vzz's sign and axis say little.", "The remaining notes are on the crystal's structure and ground state.", "Without a U, the gap in r²SCAN of a compound with moments on an open d shell can be several times too narrow."]}, "run_times": {"this_property": ["r²SCAN single point with electric field gradients (24 atoms, 128 k-points, spin-polarised): 44 s on 16 vCPUs (AMD EPYC).", "r²SCAN single point (24 atoms, 128 k-points, spin-polarised): 53 s on 16 vCPUs (AMD EPYC).", "Together these used 26 vCPU-minutes."]}}